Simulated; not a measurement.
{"formula": "Sr4CaCr2O6S2", "space_group": "P-4m2", "property": "Bader charges", "method": {"name": "r²SCAN, with Bader's analysis of the density", "program": "our DFT code", "known_error": "In our tests on over 100 crystals, our DFT code's and VASP's mean charges of an element differed by 0.01 e in the median, and by about 0.3 e at most, in perchlorates, where our DFT code's match a calculation with all the electrons."}, "notes": ["Sites are numbered by element in the order of the structure's list, and are given only where an element's atoms differ by 0.05 e or more.", "A Bader charge is not an oxidation state: in a salt it's usually smaller, and in an alloy it also counts how the atoms share the space.", "Our own script averages the atoms' charges, and gives any maximum of the density on a bond between two like atoms of a non-metal or metalloid to those atoms.", "The remaining notes are on the crystal's structure and ground state.", "r²SCAN can choose the wrong magnetic order, or give one to a crystal that really has none."], "caution": "The crystal's structure or ground state is in some doubt; see the notes after the results.", "values": {"mean_charges_e": {"Sr": 1.57, "Ca": 1.47, "Cr": 1.75, "O": -1.37, "S": -1.5}, "charges_of_unlike_sites_e": {"Sr1": 1.54, "Sr2": 1.59}, "mean_basin_volumes_Å3": {"Sr": 16.6, "Ca": 15.3, "Cr": 8.4, "O": 13.6, "S": 35.4}}, "structure": {"cell": {"a": 3.913, "c": 16.397}, "sites": [["Sr", "2g", 0, 0.5, 0.2062], ["Sr", "2g", 0, 0.5, 0.4179], ["Ca", "1a", 0, 0, 0], ["Cr", "2g", 0, 0.5, 0.6817], ["O", "2e", 0, 0, 0.3034], ["O", "2f", 0.5, 0.5, 0.3036], ["O", "2g", 0, 0.5, 0.5671], ["S", "2g", 0, 0.5, 0.8857]], "relaxed_in": "r²SCAN", "starting_structure": "a calculated one from the Materials Project"}, "ground_state": {"method": "r²SCAN", "program": "our DFT code", "energy_above_hull_meV_per_atom": 80, "magnetic_order": "antiferromagnetic"}, "notes_on_the_results": {"notes": ["The remaining notes are on the crystal's structure and ground state.", "Without a U, the gap in r²SCAN of a compound with moments on an open d shell can be several times too narrow."]}, "run_times": {"this_property": ["Our DFT code, r²SCAN single point with Bader charges (30 atoms, 100 k-points, spin-polarised): 84 s on 16 vCPUs (AMD EPYC)."]}}